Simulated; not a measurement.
{"formula": "CaSbO3", "space_group": "R3", "property": "infrared spectrum", "method": {"name": "r²SCAN, from the harmonic vibrations at Γ and the Born charges", "program": "dft", "known_error": "In our tests of r²SCAN on 200 measured infrared and Raman lines of 41 crystals, half of the frequencies were within 1.6% and nine in ten within 7%, soft ones worst, but no intensity was compared with a measurement."}, "notes": ["By symmetry, the optical modes are 9A + 9E, seen in both Raman and infrared spectra.", "Only a few kinds of bond are examined in naming a mode's motion, so it may also stretch others.", "The lines are at their harmonic, transverse frequencies, and a negative one is imaginary. Stability away from Γ wasn't calculated. Intensities are areas, averaged over directions and for a mole of the formula as it's written. A relative one has the largest as 100. Brackets give the direction of the field that is absorbed. Only the main shares of the kinetic energy are given.", "The values leave out spin–orbit coupling.", "The remaining notes are on the crystal's structure and ground state.", "The gap in r²SCAN is typically 20 to 30% too narrow, by our tests."], "caution": "Some of these results are doubtful; see the notes after them.", "values": {"infrared_active_lines": 18, "strongest_line_cm-1": null, "its_intensity_km_per_mol": null, "total_intensity_km_per_mol": 4294, "highest_polar_longitudinal_frequency_cm-1": 707, "lines": [{"frequency_cm-1": -31, "symmetry": "E (⊥ c)", "relative_intensity": 100, "raman_active": true, "kinetic_energy": "O 51%, Sb 44%", "motion": "stretches Sb–O"}, {"frequency_cm-1": 133, "symmetry": "A (∥ c)", "relative_intensity": 3, "raman_active": true, "kinetic_energy": "Sb 90%"}, {"frequency_cm-1": 181, "symmetry": "E (⊥ c)", "relative_intensity": 4, "raman_active": true, "kinetic_energy": "O 46%, Ca 37%, Sb 17%"}, {"frequency_cm-1": 203, "symmetry": "A (∥ c)", "relative_intensity": 18, "raman_active": true, "kinetic_energy": "Ca 86%"}, {"frequency_cm-1": 206, "symmetry": "E (⊥ c)", "relative_intensity": 23, "raman_active": true, "kinetic_energy": "Ca 45%, O 38%, Sb 17%"}, {"frequency_cm-1": 225, "symmetry": "A (∥ c)", "relative_intensity": 0, "raman_active": true, "kinetic_energy": "O 97%"}, {"frequency_cm-1": 253, "symmetry": "E (⊥ c)", "relative_intensity": 57, "raman_active": true, "kinetic_energy": "Ca 61%, O 29%"}, {"frequency_cm-1": 257, "symmetry": "A (∥ c)", "relative_intensity": 22, "raman_active": true, "kinetic_energy": "Ca 77%, O 19%"}, {"frequency_cm-1": 287, "symmetry": "E (⊥ c)", "relative_intensity": 3, "raman_active": true, "kinetic_energy": "O 79%"}, {"frequency_cm-1": 307, "symmetry": "A (∥ c)", "relative_intensity": 0, "raman_active": true, "kinetic_energy": "O 99%"}, {"frequency_cm-1": 325, "symmetry": "E (⊥ c)", "relative_intensity": 47, "raman_active": true, "kinetic_energy": "O 45%, Sb 36%, Ca 18%"}, {"frequency_cm-1": 371, "symmetry": "A (∥ c)", "relative_intensity": 20, "raman_active": true, "kinetic_energy": "O 56%, Sb 34%"}, {"frequency_cm-1": 383, "symmetry": "E (⊥ c)", "relative_intensity": 3, "raman_active": true, "kinetic_energy": "O 98%"}, {"frequency_cm-1": 447, "symmetry": "A (∥ c)", "relative_intensity": 2, "raman_active": true, "kinetic_energy": "O 98%", "motion": "stretches Sb–O"}, {"frequency_cm-1": 514, "symmetry": "E (⊥ c)", "relative_intensity": 7, "raman_active": true, "kinetic_energy": "O 98%", "motion": "stretches Sb–O"}, {"frequency_cm-1": 557, "symmetry": "A (∥ c)", "relative_intensity": 19, "raman_active": true, "kinetic_energy": "O 93%", "motion": "stretches Sb–O"}, {"frequency_cm-1": 607, "symmetry": "E (⊥ c)", "relative_intensity": 44, "raman_active": true, "kinetic_energy": "O 93%", "motion": "stretches Sb–O"}, {"frequency_cm-1": 696, "symmetry": "A (∥ c)", "relative_intensity": 3, "raman_active": true, "kinetic_energy": "O 99%", "motion": "stretches Sb–O"}]}, "structure": {"cell": {"a": 5.702, "c": 14.846}, "sites": [["Ca", "3a", 0, 0, 0], ["Ca", "3a", 0, 0, 0.2727], ["Sb", "3a", 0, 0, 0.4851], ["Sb", "3a", 0, 0, 0.784], ["O", "9b", 0.0703, 0.7327, 0.5519], ["O", "9b", 0.0801, 0.3774, 0.069]], "relaxed_in": "r²SCAN", "starting_structure": "a calculated one from the Open Quantum Materials Database"}, "ground_state": {"method": "r²SCAN", "program": "dft", "energy_above_hull_meV_per_atom": 136, "magnetic_order": "none"}, "notes_on_the_results": {"notes": ["The mode at 31i cm⁻¹ would give the strongest line if its frequency were real.", "The Born charges, as means over directions and each element's atoms, are 2.55 for Ca, 4.44 for Sb and −2.33 for O. A line's dipole needn't follow from the mean Born charges, since their principal values run from 2.77 to 5.28 for Sb and from −3.34 to −1.37 for O."]}, "run_times": {"this_property": ["r²SCAN DFPT Γ-point phonons, permittivity and Born charges with their ground state (10 atoms, 5×5×5 k-mesh, further k-points of its own for the field's response): 30 s on 16 vCPUs (Intel Xeon)."]}}